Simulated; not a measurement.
{"film": "amorphous In–Ga–Zn oxide (In:Ga:Zn = 1:2:1)", "defect": "one H in an oxygen vacancy", "method": "Plane-wave PAW DFT in VASP 6.6.1, with the potentials In_d, Ga_d_GW, Zn, O and H, at 450 eV, in a periodic amorphous cell of about 72 metal atoms, made self-consistent at the one k-point (¼, ¼, ¼). Each run begins with a rough one in PBEsol, which in a charged cell gives a BRMIX warning, as it starts from neutral atoms. Every run is a single point at a structure that r²SCAN relaxed in our DFT code, in a cell that a learned potential had quenched. A defect's structure is a minimum from a search about one site. It needn't be the lowest there, nor its charge the stable one. The cell has one defect for about 100 O, and a uniform background cancels any charge. Its O are matched to the perfect film's by the least movement, which also names any vacant site, and a distance from the defect is from the nearest of that site and its H. r²SCAN and LAK are meta-GGAs, and HSE06 is a screened hybrid. A shift is a core electron's binding energy, as XPS sees it, less its element's mean in the perfect cell. An initial-state shift has no hole, and is that of the depth of r²SCAN's 1s level, for the metals too. A shift with the hole comes from the cost in total energy of taking an electron from one atom's O 1s, In 3d, Ga 2p or Zn 2p shell and out of the cell, while the valence electrons relax, without spin, and the atoms and the other core electrons are held. That cost less the 1s level's depth is set against its mean over eight O, or two atoms of that metal, drawn at random from the perfect cell, and the difference is added to the initial-state shift. A defect's cell is aligned with the perfect one on the levels of the half of the atoms that lie furthest from the defect. The atoms described are any hydroxyl's O, the nearest metal to any H on metal and, where electrons are trapped, the nearby metal or pair of metals whose spheres gain most s electrons in r²SCAN. Beside an H, those must also match the metals that hold the electrons in our DFT code. If that leaves no O or no metal, the most changed one is added, which is that within 4 Å whose 1s level the defect moves most, up or down. In, Ga and Zn count as bonded to O within 2.65, 2.35 and 2.5 Å, and to H within 2.45, 2.2 and 2.25, and H to O within 1.3.", "film's_making": "The film is modelled by 8 cubic, periodic and stoichiometric cells of 171 atoms, with no surface and no hydrogen of their own. A learned potential cooled each from a melt, at 10 K/ps from 1,900 to 700 K, at no pressure. r²SCAN relaxed the cells to zero pressure, though a cube keeps a shear stress of about 1 GPa, and aged them: it put a vacancy (neutral, and +2) or a proton at each O, or a hydride beside each metal atom, relaxed, undid that and relaxed again, and kept any form that was over 0.04 eV lower with no O–O or metal–metal bond. A wider search can still find lower ones. A sputtered or ALD film isn't made so, and its structure may differ.", "known_errors": "An initial-state shift can have the wrong sign beside a defect: in our first 450 or so defects, r²SCAN's hole added 0.4 to 1.0 eV at a hydroxyl, and took 0.3 to 1.0 eV from a metal with trapped electrons, 0.2 ± 0.1 from a hydride's metal and 0.1 ± 0.2 from an O beside a vacancy. Beside a charged defect that was alone, with no free carriers, the shifts would be roughly 0.2 eV higher for each positive charge and lower for each negative one, which can be 100% of them, and that isn't added. The few drawn atoms leave the zero of the shifts with a hole unsure by about 0.04 eV, or 8% of a shift of 0.5 eV. In five defects' cells, a cutoff of 600 eV or four k-points moved r²SCAN's shifts by at most 0.01 eV, or 2% of their mean size. Between gases, such shifts were within about 5% of those of PySCF with all electrons, though each metal had only two or three gases. No larger cell was tried, and no second code has repeated a film.", "lab_check": "Against hydroxyls' measured O 1s shifts in eight crystalline hydroxides and oxyhydroxides, r²SCAN's were 14% (0.16 eV) off on average, mostly too small, which passes our bar of 25%. LAK's and HSE06's were 12% off. In amorphous InGaZnO₄, ZnGa₂O₄ and ZnAl₂O₄, seven separations of O 1s from a metal's line, less the same in that metal's own oxide, were 92% (0.23 eV) off in r²SCAN, which misses that bar, though the sources themselves scatter by 0.1 to 0.3 eV. The shifts of metal–metal bonds in GaSe and InSe had the right sign and were 33% too small, but are too few for a test. No shift at a vacancy or a hydride was checked.", "series": "XPS shifts: single H atoms in oxygen vacancies in amorphous In–Ga–Zn oxide (In:Ga:Zn = 1:2:1)", "cell": {"name": "cell 7, site 159, from a later search", "atoms_with_no_defect": "In18 Ga36 Zn18 O99", "side_Å": 12.81, "film's_density_g/cm³": 5.66}, "charge": "−1", "hydrogen_is": "H on metal", "metals_about_the_vacant_site_in_the_perfect_film": "Ga2Zn", "atoms_within_4_Å_of_the_defect_or_described_below,_by_their_numbers_in_this_cell,_xyz_in_Å": "the vacant site: 0.02 0.79 -0.52; H 170: 0.00 0.00 0.00; Ga 45: -1.07 0.53 -1.29; Zn 56: 0.13 -1.16 1.12; Ga 30: 0.62 2.15 -1.98; O 132: -0.70 0.28 2.41; O 115: -1.25 -2.37 0.10; O 122: -2.63 0.67 -0.04; O 106: -0.72 -1.04 -2.41; O 141: 2.14 -0.66 -1.84; Ga 40: -2.12 1.15 1.66; Ga 33: -0.05 3.50 0.59; O 83: -0.33 3.62 -1.22; O 77: 1.82 -2.32 0.53; O 121: 2.36 2.45 -1.45; Ga 20: -0.64 -2.68 -1.56; O 117: -2.26 1.05 -2.80; O 125: 1.65 2.99 1.21; O 156: -1.57 2.95 1.53; Zn 55: 1.18 -0.45 -3.48; O 161: 0.75 1.62 -3.92; In 15: 3.53 0.77 -1.29; O 116: -0.11 -2.49 2.63; O 111: 2.24 -0.83 2.72; Ga 21: 2.48 -2.44 -1.33; Ga 42: 3.39 -1.62 1.36", "about_this_form": ["In r²SCAN this form's highest filled level lies over the conduction edge or within 0.3 eV of it, so in a larger cell the band may take its electrons.", "Its H is bonded as at charge +1, and metals nearby trap the two further electrons. Except in Ga-rich films with no In, such forms nearly always lie over their site's form at +1 in HSE06, even with the Fermi level at the conduction edge."], "atoms": [{"line": "O 1s of atom 115", "is": "the most changed O within 4 Å", "neighbours_(and_how_many_O_each_metal_has)": "Ga at 1.80 Å (4 O), Ga at 1.85 Å (4 O), Zn at 2.11 Å (4 O)", "from_the_defect_Å": 2.68, "in_the_perfect_film": "Ga at 1.86 Å (4 O), Ga at 1.93 Å (4 O), Ga at 2.14 Å (5 O), Zn at 2.24 Å (6 O)", "moved_from_there_Å": 0.61, "initial-state_shift_in_r²SCAN_eV": -0.45, "of_which_the_change_from_the_perfect_film_eV": -1.04, "shift_with_the_hole_eV": {"r²SCAN": -0.35, "LAK": -0.37, "HSE06": -0.37}}, {"line": "Zn 2p of atom 56", "is": "the nearest metal to an H on metal", "neighbours": "O at 2.03, 2.10, 2.11 and 2.13 Å; H at 1.61 Å; nearest metal Zn at 3.09 Å", "from_the_defect_Å": 1.61, "in_the_perfect_film": "O at 1.99, 2.05, 2.18, 2.24, 2.33 and 2.36 Å; nearest metal Ga at 3.08 Å", "moved_from_there_Å": 0.39, "initial-state_shift_in_r²SCAN_eV": -0.2, "of_which_the_change_from_the_perfect_film_eV": -0.22, "shift_with_the_hole_eV": {"r²SCAN": -0.44, "LAK": -0.45, "HSE06": -0.48}}, {"line": "Ga 2p of atom 30", "is": "a metal with a share of the trapped electrons", "neighbours": "O at 1.84, 1.91 and 2.02 Å; nearest metal Ga at 2.43 Å", "from_the_defect_Å": 2.09, "in_the_perfect_film": "O at 1.82, 1.85, 1.87 and 1.93 Å; nearest metal Ga at 2.88 Å", "moved_from_there_Å": 0.24, "s_electrons_gained_in_r²SCAN": 0.13, "initial-state_shift_in_r²SCAN_eV": -0.22, "of_which_the_change_from_the_perfect_film_eV": -0.22, "shift_with_the_hole_eV": {"r²SCAN": -0.68, "LAK": -0.73, "HSE06": -0.73}}, {"line": "Ga 2p of atom 45", "is": "a metal with a share of the trapped electrons", "neighbours": "O at 1.96, 1.98 and 2.01 Å; H at 1.76 Å; nearest metal Ga at 2.43 Å", "from_the_defect_Å": 1.36, "in_the_perfect_film": "O at 1.84, 1.91, 1.92, 1.97 and 2.14 Å; nearest metal Ga at 2.92 Å", "moved_from_there_Å": 0.68, "s_electrons_gained_in_r²SCAN": 0.11, "initial-state_shift_in_r²SCAN_eV": -0.02, "of_which_the_change_from_the_perfect_film_eV": -0.1, "shift_with_the_hole_eV": {"r²SCAN": -0.52, "LAK": -0.59, "HSE06": -0.57}}], "other_atoms_within_4_Å": {"columns": "the atom (and its neighbours), its distance from the defect in Å, its initial-state shift in r²SCAN, and the change in that from the perfect film, in eV", "rows": ["O 132 (Ga2Zn) 2.53 -0.20 -0.29", "O 122 (Ga3) 2.69 0.26 -0.01", "O 106 (Ga2Zn2) 2.72 0.24 -0.09", "O 141 (InGaZn) 2.89 -0.34 -0.01", "Ga 40 (4 O) 2.93 -0.19 -0.01", "Ga 33 (4 O) 2.93 0.06 -0.02", "O 83 (InGa2) 2.94 -0.29 -0.28", "O 77 (InGa2Zn) 3.00 0.06 -0.16", "O 121 (InGa2) 3.02 -0.33 -0.11", "Ga 20 (4 O) 3.17 -0.13 -0.44", "O 117 (Ga2Zn2) 3.23 -0.14 -0.29", "O 125 (Ga2Zn) 3.24 -0.07 0.05", "O 156 (Ga2Zn) 3.37 0.31 0.05", "Zn 55 (4 O) 3.41 -0.06 -0.02", "O 161 (Ga2Zn2) 3.58 0.35 -0.45", "In 15 (5 O) 3.60 -0.42 -0.01", "O 116 (InGaZn2) 3.62 -0.05 0.06", "O 111 (Ga3, was Ga3Zn) 3.62 -0.19 -0.15", "Ga 21 (5 O) 3.72 -0.18 -0.03", "Ga 42 (4 O, was 5 O) 4.00 -0.07 -0.10"]}, "initial-state_shifts_in_r²SCAN_of_the_cell's_98_O": {"mean_change_from_the_perfect_film_of_the_14_within_4_Å_eV": -0.19, "greatest_eV": {"here": 0.89, "at_the_same_sites_in_the_perfect_film": 0.83}, "number_over_+0.8_eV": {"here": 2, "at_the_same_sites_in_the_perfect_film": 3}}, "rough_addition_to_the_shifts_beside_the_defect_if_it_were_alone,_with_no_background_or_free_carriers,_as_a_point_charge_in_the_film's_calculated_static_permittivity_eV": -0.21, "mean_seconds_for_one_hole_on_16_vCPUs,_with_the_last_two_starting_from_r²SCAN's_orbitals": {"the start in PBEsol": 323, "r²SCAN": 477, "LAK": 563, "HSE06": 3114}, "run_times": ["r²SCAN ground state, with core levels and field gradients, in VASP, 2 runs (171 atoms): 624 to 662 s each on 16 vCPUs (AMD EPYC).", "single points with a core hole in r²SCAN, then LAK, then HSE06, in VASP, 4 runs (171 atoms): 4,003 to 5,333 s each on 16 vCPUs (AMD EPYC, Intel Xeon).", "LAK ground state, with core levels and field gradients, in VASP (171 atoms): 1,065 s on 16 vCPUs (AMD EPYC).", "HSE06 ground state, with core levels and field gradients, in VASP (171 atoms): 3,251 s on 16 vCPUs (AMD EPYC)."]}